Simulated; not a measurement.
{"material": "amorphous As₂₃Si₁₅Te₆₂", "family": "selector and phase-change alloys", "design": {"base": "Te", "second": "Si", "second_percent": 15, "third": "As", "third_percent": 23, "fourth": null, "fourth_percent": 0}, "nominal_atomic_percent": {"As": 23.0, "Si": 15.0, "Te": 62.0}, "method": "One cell of this glass, which learned potentials quenched from the melt and DFT then relaxed. One cell's values scatter about the glass's. The melts were cooled under a load, which was chosen to bring six trial glasses near their measured densities. So fast a quench leaves more disorder than a real glass has, and the composition may really crystallise or unmix. VASP then calculated the cells in r²SCAN+rVV10 at one k-point, without spin. A cell counts as relaxed if no force is over 0.15 eV/Å. A learned potential proposes how the ions follow a strain or a field, and directions in which it slides are pinned. That can leave one cell's modulus a fifth too high. The moduli are Voigt's averages, an upper bound. Neighbours are counted within 0.4 Å of the sum of their covalent radii but not across four-membered rings, and their means are over the atoms. The mean bond length averages each kind of bond's median. The formation energy is from the elements' crystals and molecules, whose runs had their own cutoff and k-meshes, with no correction. The electrons' responses are plain r²SCAN's. The spectrum is of independent electrons on a finer mesh, with the empty bands raised by HSE06's shift. Tauc's line is fitted where α is 100,000 to 400,000 per cm. The index is at 1550 nm, from that spectrum alone. The index leaves out the defects' absorption, below the Tauc gap or under 0.25 eV in r²SCAN. A nearly gapless cell's index can be a fifth from the others'.", "check_against_measurements": {"summary": "Against measurements on chalcogenide films and glasses, this method's mean error, and its root-mean-square error in a change, were: density 3% low and 4% (32 cases, and 1 with no value); Young's modulus 14% low and 20% (32 cases); index 7% high and 11% (18 cases); dielectric constant κ 4% high and 24% (8 cases, and 2 with no value); Tauc gap 22% low and 29% (27 cases). Over amorphous materials of all sorts, they were 1% high and 2% for 50 bond lengths, and 1% high and 13% for 53 coordination numbers. Between like materials the Tauc gap did no better than predicting no change. There were too few cases to judge dielectric constant κ. No formation energy or thermal conductivity was compared.", "properties": {"density": {"bar": "met", "least_change_taken_as_resolved": "10%"}, "Young's modulus": {"bar": "missed, with an error in a change of 20%, against a bar of 13% and 44% for predicting no change", "least_change_taken_as_resolved": "22%"}, "refractive index": {"bar": "missed, with an error in a change of 11%, against a bar of 3.5% and 22% for predicting no change", "least_change_taken_as_resolved": "13%"}, "mean bond length": {"bar": "missed, with an error in a change of 2.7% among films, against a bar of 2% and 22% for predicting no change", "least_change_taken_as_resolved": "4%"}, "mean coordination number": {"bar": "missed, with an error in a change of 13% (15% among films), against a bar of 10% and 69% for predicting no change", "least_change_taken_as_resolved": "17%"}}, "failed": {"Tauc gap, between like materials": "an error in a change of 29%, against a bar of 9% and 24% for predicting no change"}}, "atoms_in_the_cell": {"As": 22, "Si": 15, "Te": 61}, "density_g_per_cm3": 5.025, "youngs_modulus_gpa": 20.59, "mean_coordination": 2.633, "mean_bond_length_angstrom": 2.617, "formation_energy_ev_per_atom": 0.064, "bulk_modulus_gpa": 15.443, "shear_modulus_gpa": 8.057, "failures": [], "structure_from_the_learned_potential": {"cubic_cell_side_angstrom": 14.765, "positions_angstrom": {"As": [[0.581, 5.421, 7.953], [11.246, 13.577, 14.057], [3.577, 13.939, 8.998], [6.962, 5.472, 9.127], [1.787, 11.696, 14.598], [3.901, 6.893, 9.977], [14.202, 5.321, 4.512], [9.668, 10.222, 5.808], [4.319, 11.974, 5.598], [11.04, 6.809, 5.354], [8.39, 13.697, 0.893], [14.134, 0.003, 1.461], [7.785, 7.813, 9.24], [13.662, 12.779, 10.378], [1.127, 12.456, 3.894], [6.085, 1.017, 5.735], [11.078, 5.096, 9.176], [0.768, 4.402, 14.035], [2.638, 10.113, 12.887], [11.239, 7.426, 2.943], [9.349, 7.897, 11.171], [5.248, 2.881, 7.165]], "Si": [[13.55, 13.306, 14.422], [9.654, 6.897, 14.508], [1.779, 8.179, 10.118], [13.592, 12.282, 4.427], [14.393, 0.126, 6.698], [8.95, 4.504, 8.255], [11.493, 1.086, 13.406], [8.313, 1.859, 5.335], [9.961, 5.616, 11.2], [2.447, 5.514, 6.48], [6.238, 11.345, 2.787], [10.87, 12.377, 12.019], [8.489, 11.453, 0.028], [6.499, 3.175, 2.687], [1.689, 6.583, 13.7]], "Te": [[2.139, 3.603, 1.394], [8.608, 7.82, 5.602], [11.521, 7.691, 9.145], [4.093, 6.73, 13.161], [5.904, 5.247, 3.948], [0.129, 7.287, 11.812], [5.144, 1.249, 9.268], [0.263, 13.818, 12.457], [7.39, 0.586, 12.611], [1.787, 6.518, 4.247], [6.019, 3.76, 0.293], [13.366, 9.849, 3.826], [2.032, 10.698, 5.617], [4.267, 7.064, 7.292], [9.797, 0.483, 6.828], [7.59, 13.139, 7.592], [5.001, 1.262, 3.381], [13.184, 2.445, 12.085], [7.591, 7.318, 13.185], [9.006, 6.335, 2.065], [8.864, 2.2, 9.277], [14.092, 10.986, 0.412], [12.636, 2.035, 0.735], [10.52, 10.619, 1.304], [5.837, 9.931, 4.845], [0.54, 8.06, 7.964], [12.966, 2.081, 5.93], [2.349, 4.525, 9.717], [6.006, 14.585, 0.171], [8.166, 12.862, 3.349], [0.078, 2.84, 3.925], [4.764, 11.632, 12.908], [1.646, 14.668, 5.163], [11.43, 8.659, 14.337], [0.515, 0.696, 8.985], [11.28, 5.282, 13.32], [8.541, 11.401, 12.272], [4.922, 6.129, 1.275], [4.184, 12.659, 2.354], [2.924, 3.071, 6.003], [11.291, 14.085, 10.237], [6.612, 9.912, 0.724], [12.87, 5.483, 2.295], [9.262, 11.049, 8.257], [0.93, 7.773, 1.027], [8.841, 2.139, 2.885], [12.535, 10.615, 11.424], [2.214, 2.961, 12.328], [2.837, 9.876, 1.503], [5.807, 9.007, 10.384], [7.807, 4.202, 11.311], [8.96, 4.295, 5.766], [2.289, 1.209, 14.739], [5.012, 11.753, 8.254], [13.135, 2.503, 9.329], [12.202, 13.864, 3.071], [9.263, 2.293, 13.71], [12.099, 9.122, 6.318], [1.865, 10.693, 10.407], [4.005, 14.004, 11.646], [13.053, 12.726, 6.852]]}}, "structure_relaxed_by_dft": {"cubic_cell_side_angstrom": 14.822, "positions_angstrom": {"As": [[0.549, 5.374, 7.926], [11.31, 13.692, 14.119], [3.586, 14.041, 8.995], [6.909, 5.386, 9.253], [1.824, 11.789, 14.617], [3.914, 6.975, 9.968], [14.183, 5.504, 4.703], [9.671, 10.409, 5.908], [4.332, 12.062, 5.635], [10.932, 6.885, 5.324], [8.566, 13.75, 1.048], [14.194, 14.82, 1.506], [7.784, 7.73, 9.261], [13.76, 12.92, 10.466], [1.125, 12.558, 3.874], [6.197, 0.962, 5.812], [11.048, 5.096, 9.171], [0.672, 4.529, 13.81], [2.642, 10.228, 12.847], [11.265, 7.462, 2.908], [9.375, 7.886, 11.173], [5.433, 2.905, 7.189]], "Si": [[13.618, 13.404, 14.48], [9.73, 6.939, 14.546], [1.789, 8.283, 10.048], [13.657, 12.26, 4.438], [14.313, 0.1, 6.72], [8.893, 4.476, 8.305], [11.602, 1.147, 13.48], [8.395, 1.871, 5.359], [9.97, 5.588, 11.241], [2.477, 5.489, 6.526], [6.312, 11.343, 2.836], [10.925, 12.457, 12.106], [8.634, 11.504, 0.137], [6.535, 3.016, 2.669], [1.656, 6.693, 13.621]], "Te": [[1.852, 3.856, 1.226], [8.547, 8.089, 5.429], [11.528, 7.684, 9.115], [4.089, 6.638, 13.144], [5.883, 5.122, 3.839], [0.12, 7.458, 11.758], [5.167, 1.294, 9.286], [0.305, 13.974, 12.536], [7.631, 0.527, 12.666], [1.803, 6.489, 4.28], [5.963, 3.445, 0.228], [13.486, 9.797, 3.909], [2.045, 10.776, 5.608], [4.287, 7.086, 7.297], [9.889, 0.538, 6.911], [7.586, 13.1, 7.82], [5.069, 1.119, 3.46], [13.214, 2.532, 12.052], [7.641, 7.354, 13.246], [9.086, 6.264, 2.044], [8.894, 2.159, 9.331], [14.197, 11.063, 0.406], [12.737, 2.054, 0.786], [10.756, 10.732, 1.313], [5.816, 9.962, 4.915], [0.518, 8.035, 7.906], [12.768, 1.985, 5.843], [2.3, 4.571, 9.788], [6.254, 14.678, 0.154], [8.182, 12.891, 3.487], [0.132, 3.011, 4.376], [4.806, 11.726, 12.731], [1.545, 14.745, 5.226], [11.523, 8.689, 14.416], [0.459, 0.799, 8.935], [11.362, 5.319, 13.347], [8.632, 11.406, 12.421], [4.626, 5.707, 1.173], [4.217, 12.627, 2.377], [3.081, 3.068, 6.069], [11.353, 14.143, 10.282], [6.797, 9.897, 0.814], [12.904, 5.447, 2.44], [9.246, 10.982, 8.448], [0.999, 7.742, 0.969], [8.914, 2.102, 2.884], [12.661, 10.743, 11.522], [2.157, 2.93, 12.246], [2.854, 10.059, 1.557], [5.797, 8.995, 10.411], [7.824, 4.153, 11.424], [8.873, 4.338, 5.81], [2.474, 1.44, 0.124], [5.051, 11.795, 8.331], [13.083, 2.587, 9.308], [12.262, 13.848, 3.069], [9.373, 2.351, 13.801], [12.043, 9.142, 6.362], [1.846, 10.819, 10.362], [4.002, 14.123, 11.645], [13.118, 12.679, 6.868]]}}, "run_times": ["melt and quench on a learned NEP in LAMMPS, and an anneal on PET-MAD-S 1.6, 6 runs (98 to 102 atoms): 1,177 to 1,520 s each on 4 vCPUs (AMD EPYC).", "r²SCAN+rVV10 relaxation in VASP, 6 runs (98 to 102 atoms): 935 to 1,745 s each on 16 vCPUs (AMD EPYC, Intel Xeon).", "r²SCAN response to a field in VASP, with no result, 3 runs: 55 to 183 s each on 16 vCPUs (AMD EPYC, Intel Xeon).", "r²SCAN+rVV10 elastic constants in VASP, 6 runs (98 to 102 atoms): 933 to 1,398 s each on 16 vCPUs (AMD EPYC, Intel Xeon).", "HSE06 levels in VASP, 4 runs (98 to 102 atoms): 146 to 270 s each on 16 vCPUs (AMD EPYC, Intel Xeon).", "r²SCAN optical spectrum in VASP, 4 runs (98 to 102 atoms): 623 to 1,239 s each on 16 vCPUs (AMD EPYC, Intel Xeon).", "r²SCAN response to a field in VASP (102 atoms): 2,519 s on 16 vCPUs (Intel Xeon).", "r²SCAN+rVV10 force constants in VASP (102 atoms): 960 s on 16 vCPUs (AMD EPYC)."]}